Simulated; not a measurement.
{"formula": "Li3LaBi2", "space_group": "P-3m1", "property": "effective masses", "method": {"name": "r²SCAN without spin–orbit coupling or phonons, as the bare bands' conductivity masses, averaged over each edge's carriers at 300 K", "program": "The DFT code and BoltzTraP2 26.3.1", "known_error": "In our tests on two lead chalcogenides, of whose gaps spin–orbit coupling takes much, masses without it were about four times the measured ones or more."}, "notes": ["A carrier's mass is the harmonic mean over directions.", "The distance to the next band is the least at one k-point, among the states within 0.1 eV of the edge.", "The remaining notes are on the crystal's structure and ground state.", "Without spin–orbit coupling, the gap in r²SCAN of a compound of Pb, Bi or Po can be far wider than the real one, as it is in PbTe and Bi₂Te₃.", "With spin–orbit coupling a gap in r²SCAN is usually too narrow, so it needn't be nearer the real one than the gap without."], "caution": "Some of these results are doubtful; see the notes after them.", "values": {"electron_mass_mₑ": 0.36, "electron_masses_by_direction_mₑ": {"in the ab plane": 0.32, "along c": 0.45}, "electron_density_of_states_mass_mₑ": 0.96, "effective_density_of_conduction_states_at_300_K_per_cm3": 2.4e+19, "conduction_bottom_at": "L", "distance_to_the_next_conduction_band_eV": 1.0, "hole_mass_mₑ": 0.35, "hole_masses_by_direction_mₑ": {"in the ab plane": 1.1, "along c": 0.15}, "hole_density_of_states_mass_mₑ": 1.1, "effective_density_of_valence_states_at_300_K_per_cm3": 2.7e+19, "valence_top_at": "Γ", "distance_to_the_next_valence_band_eV": 0.05}, "structure": {"cell": {"a": 4.733, "c": 7.604}, "sites": [["Li", "1a", 0, 0, 0], ["Li", "2d", "1/3", "2/3", 0.1416], ["La", "1b", 0, 0, 0.5], ["Bi", "2d", "1/3", "2/3", 0.7563]], "relaxed_in": "r²SCAN", "starting_structure": "a measured one from the Crystallography Open Database"}, "ground_state": {"method": "r²SCAN", "program": "dft", "energy_above_hull_meV_per_atom": 0, "magnetic_order": "none"}, "notes_on_the_results": {"notes": ["Spin–orbit coupling, which is left out, takes much of HSE06's gap, so the real masses may be far from these, and even several times lighter.", "With spin–orbit coupling HSE06 leaves little or no gap, so the real crystal may be a semimetal without these band edges."]}, "run_times": {"this_property": ["r²SCAN single point with band energies (6 atoms, 196 k-points, bands at 54 k-points): 8 s on 4 vCPUs (AMD EPYC).", "r²SCAN single point with band energies, 5 runs (6 atoms, 196 k-points): from 6 s to 9 s (both of those: bands at 251 k-points) on 16 vCPUs (AMD EPYC), summing to 37 s.", "BoltzTraP2, band interpolation and Boltzmann transport (6 atoms, 4 bands, 768 irreducible k-points): 39 s on 4 vCPUs (AMD EPYC).", "Together these used 13 vCPU-minutes."]}}